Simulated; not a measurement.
{"layers_of": "CH", "formula": "CH", "series": "Only the coverage changes.", "face": "Ru(10-11)", "about": "Part of a network of reactions for the thermal atomic layer deposition of Ru on itself. The slab was cut from the crystal at rev-vdW-DF2's lattice (a = 2.711, c = 4.276 Å), and is 6.5 Å thick, with its lowest 50% of atoms held. In rev-vdW-DF2 its surface energy is 10% above that of the lowest face that was tried, (0001). In rev-vdW-DF2's tests of this slab with Cl, CO and an adatom, a finer k-mesh than the energies' moved an energy of adsorption by up to 0.02 eV (1.0%), a wider cell (where the site was the same) by 0.008 eV (0.4%), and more held layers by 0.09 eV (4.8%), where the percentages are of those energies' mean size.", "method": "Plane-wave PAW DFT in our DFT code. rev-vdW-DF2 made the structures and vibrations, from starts that learned potentials proposed, and r²SCAN+rVV10, optB88-vdW and RPBE are single points on those structures. optB88-vdW is close kin to rev-vdW-DF2, so their agreement shows little. RPBE has no dispersion, so it binds large fragments too weakly, to the slab and to each other. A star marks what is adsorbed. Energies are electronic, with no zero-point energy unless they say so. PET-MAD ran with D3 dispersion. The slab is Ru56, with its lowest 28 atoms held, in a cell of 0.93 nm² by 22.5 Å, with a dipole correction. Its k-mesh is 2×2 shifted for structures and 3×3 for energies, which are extrapolated from a Gaussian smearing of 0.2 eV. Each energy had a search for lower electronic states. rev-vdW-DF2's also tested for a magnet, and the other methods have spin only where it found one. Each layer is the lowest that was found with every copy whole and touching the slab, and with no atom of the slab over about 1.8 Å from its site. It has to repeat with the cell, so an order that doesn't fit is missed. Copies may not come within bonding distance, of about 1.25 single bonds, except by metal, Si or B atoms, or as bare P. Nothing here tests a layer against breaking up, or against a compound of the film.", "known_errors": ["Against 9 binding energies of H, O and small molecules on Ru, Rh and Ir, derived from measurements, the mean absolute error was 0.33 eV (29% of the mean size) in rev-vdW-DF2, 0.49 (43%) in r²SCAN+rVV10, 0.33 (29%) in optB88-vdW and 0.29 (25%) in RPBE. In rev-vdW-DF2, all of them were too strong. RPBE's error is mostly that of NH₃ and two alkanes, which it binds too weakly or not at all. In rev-vdW-DF2, 7 differences between them of over 0.2 eV (0.61 on average) were 25% off, and 100% had the right sign. So rev-vdW-DF2 missed our pass mark (0.2 eV and 25%, with differences under 50% off and 85% right in sign). Trends between faces are barely tested. No measured case had a halogen, a precursor or a large ligand, or was on Mo or a compound.", "Against the 7 densest layers seen in vacuum on Ru and Rh, the mean absolute error was 0.10 of a layer (17% of the mean size) in rev-vdW-DF2, 0.14 (23%) in r²SCAN+rVV10, 0.10 (17%) in optB88-vdW and 0.08 (14%) in RPBE. Ours end where one more molecule binds by under 30 kT, partly at assumed temperatures, and Cl's and Br's were 56% and 31% too dense in rev-vdW-DF2, though slow sticking may limit the measured ones. Against 2 measured falls of binding with coverage on Ru, the mean absolute error was 0.18 eV (41% of the mean size) in rev-vdW-DF2, 0.15 (34%) in r²SCAN+rVV10, 0.18 (40%) in optB88-vdW and 0.07 (16%) in RPBE. So rev-vdW-DF2 met our pass mark (20% in the layers, and 0.2 eV and 50% in the falls). No measured case was of a large ligand, or on Mo or a compound.", "For 42 random fragments and faces, a search twice as long from another seed differed by 0.010 eV a copy on average over 216 counts (4% of their mean change with coverage), and 0.24 at worst, where no atom of the slab had moved by over 0.8 Å. Where one had, it was 0.037 eV a copy on average over 69 counts (11% of their mean change with coverage), and 0.23 at worst.", "In 54 random cases with no spin in the narrower cells, VASP's r²SCAN+rVV10 gave the changes in a copy's mean energy with coverage within 0.011 eV of this program's on average (2.4% of their mean size), and 0.05 eV at worst."], "search": "At each count the learned potential PET-MAD began 64 to 96 relaxations, of ordered and random arrangements and of changes to the lowest. Another learned potential also ranked the lowest, with short anneals. DFT relaxed up to 4 of each count, and a lower one may exist.", "reaction": "CH4(g) → CH* + 1.5 H2(g)", "how_to_read": "A further copy's energy is the mean for those added since the row before. Structures have z from the clean slab's highest atom. Distances between copies leave out H. Only the last listed copy vibrates, with everything else still, and it needn't be a typical one.", "clean_face_in_rev-vdW-DF2": {"sides_Å": [[9.76, 0.0], [-4.88, 9.49]], "repeats_of_its_smallest_cell": 7, "work_function_eV": 5.2, "highest_atoms_Å": "Ru 1.23 8.14 -2.28; Ru 1.23 5.43 -2.28; Ru 6.10 6.79 -2.28; Ru 1.23 2.72 -2.28; Ru 6.10 4.07 -2.28; Ru 1.23 0.01 -2.28; Ru 6.10 1.36 -2.28; Ru 3.48 6.78 -1.94; Ru 3.48 4.07 -1.94; Ru -1.40 5.43 -1.94; Ru 3.48 1.36 -1.94; Ru -1.40 2.72 -1.94; Ru -1.40 8.14 -1.94; Ru 8.35 0.00 -1.94; Ru 0.13 6.78 -0.28; Ru 0.13 4.07 -0.28; Ru 5.01 5.43 -0.28; Ru 0.13 1.36 -0.29; Ru 5.01 2.72 -0.28; Ru 5.01 8.14 -0.29; Ru 5.01 0.01 -0.28; Ru 2.35 8.14 0.00; Ru 2.35 5.43 0.00; Ru -2.53 6.78 0.00; Ru 2.35 2.72 0.00; Ru 7.22 4.07 0.00; Ru 2.35 0.01 0.00; Ru 7.22 1.36 0.00"}, "layers": [{"copies": 1, "per_nm²": 1.1, "each_further_copy_eV": {"rev-vdW-DF2": -0.05, "r²SCAN+rVV10": -0.06, "optB88-vdW": 0.05, "RPBE": 0.4, "range": "0.46 eV, 329% of their mean size (0.11 eV without RPBE)", "signs": "differ"}, "in_rev-vdW-DF2": {"copies_by_their_bonds": {"C to 4 Ru": 1}, "bonds_to_the_slab_Å": {"C–Ru": "2.10 to 2.15"}, "mean_bader_charge_e": -0.6, "work_function_eV": 5.05, "largest_move_of_a_slab_atom_Å": 0.06, "the_last_copy's_wavenumbers_cm-1": "398 413 477 706 717 2886", "structure_Å": "C 8.59 2.72 0.85; H 8.68 2.71 1.96"}}, {"copies": 4, "per_nm²": 4.3, "each_further_copy_eV": {"rev-vdW-DF2": 0.11, "r²SCAN+rVV10": 0.12, "optB88-vdW": 0.21, "RPBE": 0.57, "range": "0.46 eV, 182% of their mean size (0.10 eV without RPBE)", "signs": "agree"}, "mean_of_all_copies_eV": {"rev-vdW-DF2": 0.07, "r²SCAN+rVV10": 0.07, "optB88-vdW": 0.17, "RPBE": 0.53}, "in_rev-vdW-DF2": {"copies_by_their_bonds": {"C to 4 Ru": 4}, "bonds_to_the_slab_Å": {"C–Ru": "2.07 to 2.17"}, "to_the_nearest_other_copy_Å": "2.91 to 5.02", "mean_bader_charge_e": -0.59, "work_function_eV": 4.67, "largest_move_of_a_slab_atom_Å": 0.12, "the_last_copy's_wavenumbers_cm-1": "373 423 499 714 743 2908", "structure_Å": "C -1.15 5.52 0.88; H -1.07 5.50 1.98; C 3.70 6.78 0.86; H 3.79 6.77 1.96; C 3.70 1.35 0.85; H 3.79 1.36 1.96; C -1.15 2.61 0.88; H -1.07 2.64 1.98"}}, {"copies": 7, "per_nm²": 7.6, "each_further_copy_eV": {"rev-vdW-DF2": 0.62, "r²SCAN+rVV10": 0.69, "optB88-vdW": 0.69, "RPBE": 1.07, "range": "0.45 eV, 59% of their mean size (0.07 eV without RPBE)", "signs": "agree"}, "mean_of_all_copies_eV": {"rev-vdW-DF2": 0.3, "r²SCAN+rVV10": 0.34, "optB88-vdW": 0.4, "RPBE": 0.76}, "in_rev-vdW-DF2": {"copies_by_their_bonds": {"C to 4 Ru": 5, "C to 3 Ru": 2}, "bonds_to_the_slab_Å": {"C–Ru": "2.00 to 2.19"}, "to_the_nearest_other_copy_Å": "2.79 to 2.95", "mean_bader_charge_e": -0.53, "work_function_eV": 4.45, "largest_move_of_a_slab_atom_Å": 0.12, "the_last_copy_is_bonded": "C to 3 Ru", "the_last_copy's_wavenumbers_cm-1": "342 384 634 683 715 2982", "structure_Å": "C -1.13 5.49 0.90; H -1.00 5.42 2.00; C 3.72 6.85 0.93; H 3.85 6.74 2.03; C 3.72 1.28 0.93; H 3.85 1.39 2.02; C -1.13 2.64 0.90; H -0.99 2.71 2.00; C -3.41 8.15 1.29; H -3.57 8.11 2.38; C 3.73 4.07 0.91; H 3.81 4.07 2.01; C 6.35 -0.01 1.29; H 6.18 0.02 2.38"}}, {"copies": 9, "per_nm²": 9.7, "each_further_copy_eV": {"rev-vdW-DF2": 0.78, "r²SCAN+rVV10": 0.88, "optB88-vdW": 0.83, "RPBE": 1.26, "range": "0.48 eV, 51% of their mean size (0.10 eV without RPBE)", "signs": "agree"}, "mean_of_all_copies_eV": {"rev-vdW-DF2": 0.41, "r²SCAN+rVV10": 0.46, "optB88-vdW": 0.49, "RPBE": 0.87}, "in_rev-vdW-DF2": {"copies_by_their_bonds": {"C to 4 Ru": 5, "C to 3 Ru": 4}, "bonds_to_the_slab_Å": {"C–Ru": "1.99 to 2.21"}, "to_the_nearest_other_copy_Å": "2.71 to 3.23", "mean_bader_charge_e": -0.5, "work_function_eV": 4.38, "largest_move_of_a_slab_atom_Å": 0.16, "the_last_copy_is_bonded": "C to 4 Ru", "the_last_copy's_wavenumbers_cm-1": "360 470 518 783 858 2941", "structure_Å": "C 1.55 4.07 1.32; H 1.40 4.07 2.42; C 0.68 -0.01 1.20; H 0.52 0.00 2.28; C 5.56 4.08 1.19; H 5.40 4.07 2.28; C 1.54 9.48 1.32; H 1.40 9.48 2.42; C 3.76 1.48 0.99; H 3.88 1.44 2.08; C -1.16 8.13 0.96; H -1.04 8.06 2.06; C 3.79 6.78 0.96; H 3.88 6.78 2.06; C -1.12 2.58 0.99; H -1.00 2.63 2.08; C -1.15 5.42 0.96; H -1.04 5.49 2.05"}}, {"copies": 11, "per_nm²": 11.9, "each_further_copy_eV": {"rev-vdW-DF2": 1.12, "r²SCAN+rVV10": 1.23, "optB88-vdW": 1.23, "RPBE": 1.69, "range": "0.57 eV, 43% of their mean size (0.11 eV without RPBE)", "signs": "agree"}, "mean_of_all_copies_eV": {"rev-vdW-DF2": 0.54, "r²SCAN+rVV10": 0.6, "optB88-vdW": 0.63, "RPBE": 1.02}, "in_rev-vdW-DF2": {"copies_by_their_bonds": {"C to 3 Ru": 6, "C to 4 Ru": 5}, "bonds_to_the_slab_Å": {"C–Ru": "1.98 to 2.22"}, "to_the_nearest_other_copy_Å": "2.55 to 2.83", "mean_bader_charge_e": -0.45, "work_function_eV": 4.15, "largest_move_of_a_slab_atom_Å": 0.19, "the_last_copy_is_bonded": "C to 4 Ru", "the_last_copy's_wavenumbers_cm-1": "400 428 539 873 907 2970", "structure_Å": "C -1.16 2.74 0.99; H -1.02 2.73 2.08; C 6.25 5.34 1.33; H 6.10 5.33 2.42; C 1.50 1.36 1.36; H 1.24 1.34 2.43; C 1.38 4.14 1.34; H 1.22 4.15 2.43; C 3.71 6.75 0.99; H 3.86 6.76 2.08; C -3.38 8.13 1.36; H -3.64 8.15 2.43; C -0.99 5.55 0.97; H -0.91 5.50 2.06; C 8.57 0.00 1.00; H 8.69 0.00 2.10; C 5.57 1.42 1.18; H 5.45 1.42 2.28; C 0.69 8.07 1.18; H 0.57 8.07 2.28; C 3.89 3.93 0.97; H 3.97 3.98 2.07"}}, {"copies": 14, "per_nm²": 15.1, "each_further_copy_eV": {"rev-vdW-DF2": 1.66, "r²SCAN+rVV10": 1.82, "optB88-vdW": 1.78, "RPBE": 2.28, "range": "0.62 eV, 33% of their mean size (0.16 eV without RPBE)", "signs": "agree"}, "mean_of_all_copies_eV": {"rev-vdW-DF2": 0.78, "r²SCAN+rVV10": 0.86, "optB88-vdW": 0.87, "RPBE": 1.29}, "in_rev-vdW-DF2": {"copies_by_their_bonds": {"C to 3 Ru": 7, "C to 4 Ru": 7}, "bonds_to_the_slab_Å": {"C–Ru": "2.02 to 2.13"}, "to_the_nearest_other_copy_Å": "2.52", "mean_bader_charge_e": -0.42, "work_function_eV": 3.85, "largest_move_of_a_slab_atom_Å": 0.23, "the_last_copy_is_bonded": "C to 4 Ru", "the_last_copy's_wavenumbers_cm-1": "427 477 540 923 942 2970", "structure_Å": "C 1.33 1.36 1.32; H 1.10 1.36 2.40; C 3.82 9.49 0.99; H 3.98 9.49 2.07; C 3.82 6.78 0.99; H 3.98 6.78 2.07; C 1.33 9.49 1.32; H 1.10 9.49 2.40; C 6.21 2.71 1.32; H 5.98 2.72 2.40; C -1.05 8.13 0.99; H -0.90 8.13 2.07; C 1.33 6.78 1.32; H 1.10 6.78 2.40; C 3.82 1.36 0.99; H 3.98 1.36 2.07; C -3.55 8.14 1.32; H -3.77 8.14 2.40; C 6.21 5.42 1.32; H 5.98 5.43 2.40; C 1.33 4.07 1.32; H 1.10 4.07 2.40; C -1.05 5.42 0.99; H -0.90 5.42 2.07; C 3.82 4.07 0.99; H 3.98 4.07 2.07; C -1.05 2.71 0.99; H -0.90 2.71 2.07"}}], "denser_layers": "With 15 copies PET-MAD's relaxations left no such layer: two copies came within bonding distance (32 starts). DFT didn't try that count. So the last row is where the search ended, and a real layer may saturate before or after it.", "whether_the_methods_agree_on_further_copies": {"margin_eV": 0.05, "on_each_member's_sign": {"agree": 5, "disagree": 1}, "on_each_pair's_order": {"agree": 15, "disagree": 0}}, "run_times": ["a search for a fragment's layers with the learned potential PET-MAD (98 atoms): 728 s on 16 vCPUs (AMD EPYC).", "anneals by molecular dynamics, and relaxations with a learned potential, and not DFT, 6 runs (58 to 84 atoms): 92 to 209 s each on one shared H100.", "relaxations with a learned potential, and not DFT, 6 runs (58 to 84 atoms): 1 s each on one shared H100.", "rev-vdW-DF2 relaxation of a slab in our DFT code, 21 runs (56 to 84 atoms): 27 to 163 s each on 16 vCPUs (AMD EPYC, Intel Xeon).", "rev-vdW-DF2 single point on a slab in our DFT code, with a search for lower electronic states, 8 runs (56 to 84 atoms): 19 to 487 s each on 16 vCPUs (AMD EPYC, Intel Xeon).", "r²SCAN+rVV10 single point on a slab in our DFT code, with a search for lower electronic states, 7 runs (56 to 84 atoms): 120 to 223 s each on 16 vCPUs (AMD EPYC, Intel Xeon).", "optB88-vdW single point on a slab in our DFT code, with a search for lower electronic states, 7 runs (56 to 84 atoms): 35 to 117 s each on 16 vCPUs (AMD EPYC, Intel Xeon).", "RPBE single point on a slab in our DFT code, with a search for lower electronic states, 7 runs (56 to 84 atoms): 26 to 122 s each on 16 vCPUs (AMD EPYC, Intel Xeon).", "rev-vdW-DF2 force constants of an adsorbate by finite differences in our DFT code, 6 runs (58 to 84 atoms): 115 to 412 s each on 16 vCPUs (AMD EPYC, Intel Xeon)."]}